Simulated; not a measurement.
{"formula": "Ag2CuF5", "space_group": "Pbam", "property": "relaxed structure and formation energy", "method": {"name": "r²SCAN+U (U = 3 eV on Cu)", "program": "dft", "known_error": "On oxides, oxysalts and halides of mono- and divalent Cu in our tests, each left out of the fit of its elements' energies, it missed measured formation enthalpies by 0.02 eV per atom on average. Its competing phases and elements may have used any of our builds. Put on one zero, their energies agreed within 0.13 meV per atom in nine of ten, but about one magnetic run in fifty ended in another state."}, "notes": ["The hull is built from a list of measured and predicted phases of these elements, in the same method. Most of those were relaxed by a learned potential and then loosely by DFT, which in a few left the potential's cell as it was.", "The energies of the metals with a U, and of O₂, F₂ and Cl₂, each have a shift that is fitted to measured formation enthalpies.", "The states at the Fermi level are averaged over about 0.1 eV.", "A label such as F1 counts that element's sites, in the structure's order.", "The formation energy is relative to fcc Ag, Cu's fitted energy and F₂'s fitted energy.", "Our list of phases has no other structure of this formula, so none was compared.", "r²SCAN+U can choose the wrong magnetic order, or give one to a crystal that really has none."], "caution": "Some of these results are doubtful; see the notes after them.", "structure": {"cell": {"a": 6.45, "b": 9.27, "c": 3.245}, "sites": [["Ag", "4g", 0.0222, 0.3283, 0], ["Cu", "2b", 0, 0, 0.5], ["F", "2d", 0, 0.5, 0.5], ["F", "4g", 0.1626, 0.0837, 0], ["F", "4h", 0.1478, 0.8225, 0.5]], "relaxed_in": "r²SCAN+U (U = 3 eV on Cu)", "before_relaxation": {"source": "a calculated one from the Alexandria database", "space_group": "Pbam", "cell": {"a": 6.73, "b": 9.679, "c": 3.224}, "sites": [["Ag", "4g", 0.0113, 0.3268, 0], ["Cu", "2b", 0, 0, 0.5], ["F", "2d", 0, 0.5, 0.5], ["F", "4g", 0.1511, 0.0801, 0], ["F", "4h", 0.1467, 0.8285, 0.5]]}}, "values": {"formation_energy_eV_per_atom": -1.466, "energy_above_hull_meV_per_atom": 42, "band_gap_eV": 0.0, "states_at_fermi_level_per_eV_per_atom": 0.4, "unenhanced_sommerfeld_coefficient_mJ_per_K2_per_mol_of_atoms": 0.95, "density_g_per_cm3": 6.4, "volume_Å3_per_atom": 12.13, "magnetic_order": "ferromagnetic", "kind_of_order_is_decided_in_this_method": true, "net_moment_μB_per_formula_unit": 2.0, "dimensions_of_bonding": 3, "is_polar": false, "nearest_neighbours_Å": {"Cu–F": 1.9, "Ag–F": 2.28}, "neighbours": {"Ag": "8 F at 2.28 to 2.68 Å [1 more F at 3.12 Å]", "Cu": "6 F (2 at 1.90 and 4 at 2.08 Å) [CuF₆ octahedron, angles 78 to 102°]", "F1": "4 Ag at 2.28 Å", "F2": "2 Cu at 2.08 Å (102° apart) and 2 Ag at 2.44 and 2.46 Å", "F3": "1 Cu at 1.90 Å and 4 Ag (2 at 2.41 and 2 at 2.68 Å)"}, "shortest_distances_of_other_pairs_Å": {"Ag–Ag": 3.2, "Cu–Cu": 3.25, "Ag–Cu": 3.45}, "lowest_mixture_of_other_formulas": [{"formula": "Ag2CuF4", "space_group": "P2_1/c", "share_of_atoms": 0.438, "formation_energy_eV_per_atom": -1.491, "structure_is_from": "our own calculations"}, {"formula": "AgF2", "space_group": "Pbca", "share_of_atoms": 0.375, "formation_energy_eV_per_atom": -1.342, "structure_is_from": "the Materials Project"}, {"formula": "CuF2", "space_group": "P2_1/c", "share_of_atoms": 0.188, "formation_energy_eV_per_atom": -1.878, "structure_is_from": "the Materials Project"}], "energy_above_that_mixture_meV_per_atom": 42}, "notes_on_the_results": {"notes": ["DFT reaches this structure both by itself and after a learned potential has taken the relaxation's first steps. No distortion of lower symmetry was looked for, except any that an order of spins or orbitals brings, so the crystal may be unstable against one.", "Through its 8 F, Ag shares faces with 4 Ag, edges with 1 Ag and 2 Cu, and corners with 6 Ag and 4 Cu. Through its 6 F, Cu shares edges with 4 Ag and 2 Cu, and corners with 8 Ag.", "Occupations of the d shells' natural orbitals, out of 1 for each spin, with U = 3 eV on Cu: Cu, majority 1.00 × 3, 0.99 × 2 and minority 1.00 × 2, 0.99, 0.95, 0.21.", "The electrons with a U may settle in several states, and this is the lowest that a search found in this cell.", "The crystal comes out as a metal with its U, which suits insulators: a U favours moments, and an order of charges or orbitals that would open a gap can be missed."]}, "run_times": {"relaxation_and_ground_state": ["The learned potential PET-MAD, first guess at the structure, which DFT may not use (16 atoms): 19 s on 4 vCPUs (AMD EPYC).", "r²SCAN+U single point, 11 runs (16 atoms): from 15 s (24 k-points, spin-polarised, light settings) to 34 s (144 k-points, spin-polarised, light settings) on 4 vCPUs (AMD EPYC), summing to 4.7 min.", "r²SCAN+U single point, 21 runs (spin-polarised): from 14 s (16 atoms, 144 k-points, light settings) to 90 s (32 atoms, 240 k-points) on 16 vCPUs (AMD EPYC), summing to 9.6 min.", "r²SCAN+U search for the lowest filling of the orbitals, 3 runs (16 atoms, 20 k-points, spin-polarised, light settings): 19 s to 3.7 min each on 4 vCPUs (AMD EPYC), summing to 6.8 min.", "r²SCAN+U relaxation, 2 runs (16 atoms, spin-polarised): 22 s (72 k-points, 7 steps) and 64 s (192 k-points, 9 steps) on 16 vCPUs (AMD EPYC).", "r²SCAN+U single point, 6 runs (spin-polarised, light settings): from 29 s (16 atoms, 144 k-points) to 97 s (32 atoms, 72 k-points) on 16 vCPUs (AMD EPYC), summing to 6.1 min.", "r²SCAN+U single point, 2 runs (16 atoms, 144 k-points, spin-polarised, light settings): 1.8 to 1.9 min each on 4 vCPUs (AMD EPYC).", "r²SCAN+U single point with band energies, 2 runs (16 atoms, 480 k-points, spin-polarised): 26 s (bands at 29 k-points) and 35 s (bands at 210 k-points) on 16 vCPUs (AMD EPYC).", "Together these used 5.9 vCPU-hours."]}}